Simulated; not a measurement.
{"material": "I4/mmm KrF₂(101) on Pmn2₁ Cu₂CdGeS₄(010)", "family": "junctions of semiconductors and insulators", "design": {"substrate": "Cu2CdGeS4", "film": "KrF2", "fit": 1}, "method": "One abrupt interface between two stoichiometric slabs in vacuum, at 0 K, with the film strained to the substrate. Indices are on the axes of each space group's standard setting. Each crystal was relaxed beforehand in r²SCAN+rVV10 in VASP. The learned potential PET-MAD ranked its faces and endings, and with D3 chose the arrangement, and but for magnetic metals and some other magnets set the film's thinning and inner displacements and each slab's far face, which DFT holds as they are. r²SCAN+rVV10 in our DFT code (PAW, 480 eV, dipole correction) relaxed up to 6 Å on each side of the interface, and the same atoms of each slab alone, for up to three pairs of endings. The values are those of the pair with the highest work of separation less the cost of its two cuts, which is the potential's less what the bare slabs gain in DFT. Band edges are those of the unstrained bulk crystals in HSE06, plus any spin–orbit shift from r²SCAN in VASP, lined up by the atoms' potentials in each slab's middle, and followed to the interface along any field there.", "check_against_measurements": {"summary": "The valence offsets were compared with published measurements on 103 pairs, whatever face was measured, and the conduction offsets on 40, many of them derived from measured gaps. They were 0.91 and 0.93 eV off (root mean square). Half of the valence offsets were within 0.38 eV, but 19 missed by over 1 eV, and the worst by 3.9 eV. Sorted afterwards, those with a face that is said to be made neutral by a partly filled plane, or with a warning of a field, did no better than predicting no change, and those with a gap of over 6 eV were about 1.2 eV off. The work and the dipole are unchecked. About a fifth of the library was added after this comparison: most of its magnets, ordered alloys and semimetals, every crystal of over 24 atoms, and those with Pr, Nd or a noble gas.", "properties": {"valence offset": {"bar": "missed, with a mean error in a change of 0.92 eV, against a bar of 0.35 and 1.76 for predicting no change", "least_change_taken_as_resolved": "0.95 eV"}, "conduction offset": {"bar": "missed, with a mean error in a change of 0.70 eV, against a bar of 0.35 and 1.42 for predicting no change", "least_change_taken_as_resolved": "0.95 eV"}}}, "known_limit": "Our DFT code often warns that a k-mesh, which is shifted off Γ, lacks the crystal's symmetry. For 107 bulk crystals with that warning, the HSE06 gaps were within 0.1 eV of VASP's. Its effect on the slabs is untested.", "warnings": ["Nothing tests how far the two crystals would react in time, or whether this interface could be grown. Other faces, endings or oxygen contents can give very different values."], "caution": "Some of these results are doubtful; see the notes after them.", "substrate": {"formula": "Cu2CdGeS4", "space_group": "Pmn2_1", "lattice_lengths_A": [7.665, 6.509, 6.278], "face": "(010)", "cells_in_the_ending": 1, "outer_planes_before_relaxing": "Cu₂S₂, GeS at 1.0 Å, CdS at 1.2 Å", "on_the_relaxed_bare_face": "each element's outermost atom lies at a depth of 0.0 Å for S, 0.7 Å for Cu, 1.1 Å for Ge and 1.3 Å for Cd", "hse06_gap_eV": 1.7, "r2scan_rvv10_gap_without_spin_orbit_coupling_eV": 0.82, "spin_orbit_coupling_included": true, "bare_ionisation_energy_eV": 5.86, "bare_electron_affinity_eV": 4.16}, "film": {"formula": "KrF2", "space_group": "I4/mmm", "lattice_lengths_A": [4.014, 4.014, 6.481], "face": "(101)", "cells_in_the_ending": 1, "outer_planes_before_relaxing": "F, Kr at 1.0 Å, F at 2.0 Å", "on_the_relaxed_bare_face": "each element's outermost atom lies at a depth of 0.0 Å for F and 1.0 Å for Kr", "note": "The lattice lengths are the unstrained crystal's, and the bare levels the strained film's.", "hse06_gap_eV": 4.64, "r2scan_rvv10_gap_without_spin_orbit_coupling_eV": 3.28, "spin_orbit_coupling_included": true, "bare_ionisation_energy_eV": 9.94, "bare_electron_affinity_eV": 5.3}, "fit": "6 cells of KrF₂(101) on 2 of Cu₂CdGeS₄(010), with [10-1] along [100], in 96.2 Å² and 236 atoms; the film is strained by +4.3% and +0.5% in the plane and −3.2% along its normal", "values": {"valence_offset_eV": -1.7, "conduction_offset_eV": 1.24, "work_of_separation_J_per_m2": 0.94, "shortest_distance_across_A": 1.78, "interface_dipole_eV": 2.37, "alignment": "straddling (type I), with the lower conduction edge in Cu₂CdGeS₄ and the higher valence edge in Cu₂CdGeS₄"}, "standard_errors": {}, "definitions": {"valence_offset_eV": "The film's valence edge less the substrate's.", "conduction_offset_eV": "The film's conduction edge less the substrate's.", "work_of_separation_J_per_m2": "The energy to part the interface into two relaxed slabs, with the film still strained.", "shortest_distance_across_A": "The shortest distance between an atom of the substrate and one of the film.", "interface_dipole_eV": "How far joining raises the film's levels against the substrate's, from where a common vacuum level puts them."}, "search": ["the learned potential PET-MAD, with D3's dispersion, relaxed 32 placings, and has a work of separation of 0.55 J/m² for this one", "Cu₂CdGeS₄ ends, before relaxing and in one cell of its face, in Cu₂S₂, GeS at 1.0 Å, CdS at 1.2 Å", "KrF₂ ends, before relaxing and in one cell of its face, in F, Kr at 1.0 Å, F at 2.0 Å"], "other_endings": [], "bonding": "shortest distance across 1.78 Å (F–Cu, the film's atom first); contacts within 1.17 times their covalent radii and 0.7 Å of both atoms' shortest: F–Cu 6.2 per nm² at 1.78–2.08 Å, F–Cd 2.1 per nm² at 2.29–2.30 Å", "structure": {"cell_A": [[0.0, 7.665, 0.0], [-12.557, 0.0, 0.0], [0.0, 0.0, 60.48]], "symbols": "S S Cu Cu S Ge Cd S S Cd Ge S Cu Cu S S S S Cu Cu S Ge Cd S S Cd Ge S Cu Cu S S S S Cu Cu S Ge Cd S S Cd Ge S Cu Cu S S S S Cu Cu S Ge Cd S S Cd Ge S Cu Cu S S S S Cu Cu S Ge Cd S S Cd Ge S Cu Cu S S S S Cu Cu S Ge Cd S S Cd Ge S Cu Cu S S S S Cu Cu S Ge Cd S S Cd Ge S Cu Cu S S S S Cu Cu S Ge Cd S S Cd Ge S Cu Cu S S F Kr F F Kr F F Kr F F Kr F F Kr F F Kr F F Kr F F Kr F F Kr F F Kr F F Kr F F Kr F F Kr F F Kr F F Kr F F Kr F F Kr F F Kr F F Kr F F Kr F F Kr F F Kr F F Kr F F Kr F F Kr F F Kr F F Kr F F Kr F F Kr F F Kr F F Kr F F Kr F F Kr F F Kr F F Kr F F Kr F", "substrate_atoms": 128, "positions_from_the_learned_potential_A": [[-5.44, 1.77, 7.16], [-5.44, 5.9, 7.16], [-3.37, 1.89, 7.91], [-3.37, 5.77, 7.91], [-2.21, 7.66, 8.02], [-6.22, 7.66, 8.25], [-6.17, 3.83, 8.42], [-2.47, 3.83, 8.52], [-5.65, 0.0, 10.45], [-3.1, 7.66, 10.45], [-3.1, 3.83, 10.67], [-5.34, 3.83, 10.83], [-6.25, 1.89, 11.58], [-6.25, 5.79, 11.58], [-2.25, 2.06, 11.72], [-2.25, 5.6, 11.72], [-5.39, 1.77, 13.71], [-5.39, 5.9, 13.71], [-3.12, 1.92, 13.85], [-3.12, 5.74, 13.85], [-2.18, 0.0, 14.63], [-6.22, 0.0, 14.81], [-6.23, 3.83, 14.95], [-2.49, 3.83, 14.97], [-5.63, 0.0, 16.97], [-3.09, 0.0, 16.99], [-3.08, 3.83, 17.13], [-5.32, 3.83, 17.31], [-6.26, 1.91, 18.09], [-6.26, 5.76, 18.09], [-2.25, 2.06, 18.23], [-2.25, 5.6, 18.23], [-5.39, 1.77, 20.22], [-5.39, 5.9, 20.22], [-3.12, 1.92, 20.36], [-3.12, 5.74, 20.36], [-2.18, 0.0, 21.14], [-6.22, 0.0, 21.32], [-6.23, 3.83, 21.46], [-2.49, 3.83, 21.48], [-5.63, 0.0, 23.48], [-3.09, 0.0, 23.5], [-3.08, 3.83, 23.64], [-5.32, 3.83, 23.82], [-6.26, 1.91, 24.6], [-6.26, 5.76, 24.6], [-2.25, 2.06, 24.74], [-2.25, 5.6, 24.74], [-5.4, 1.72, 26.73], [-5.42, 5.87, 26.73], [-3.13, 1.92, 26.87], [-3.14, 5.68, 26.88], [-2.24, 7.63, 27.61], [-6.29, 7.63, 27.84], [-6.27, 3.78, 27.91], [-2.43, 3.8, 27.94], [-5.54, 7.6, 29.96], [-2.97, 7.55, 30.11], [-2.94, 3.81, 30.16], [-5.23, 3.79, 30.24], [-6.16, 1.87, 30.85], [-6.18, 5.65, 31.19], [-2.23, 2.01, 31.24], [-2.03, 5.51, 31.23], [-11.72, 1.77, 7.16], [-11.72, 5.9, 7.16], [-9.65, 1.89, 7.91], [-9.64, 5.77, 7.91], [-8.48, 7.66, 8.02], [-12.5, 7.66, 8.25], [-12.45, 3.83, 8.42], [-8.75, 3.83, 8.52], [-11.93, 0.0, 10.45], [-9.38, 7.66, 10.45], [-9.38, 3.83, 10.67], [-11.61, 3.83, 10.83], [-12.53, 1.89, 11.58], [-12.53, 5.79, 11.58], [-8.52, 2.06, 11.72], [-8.52, 5.6, 11.72], [-11.66, 1.77, 13.71], [-11.66, 5.9, 13.71], [-9.4, 1.92, 13.85], [-9.4, 5.74, 13.85], [-8.46, 0.0, 14.63], [-12.49, 0.0, 14.81], [-12.51, 3.83, 14.95], [-8.77, 3.83, 14.97], [-11.91, 0.0, 16.97], [-9.37, 0.0, 16.99], [-9.35, 3.83, 17.13], [-11.59, 3.83, 17.31], [-12.53, 1.91, 18.09], [-12.53, 5.76, 18.09], [-8.52, 2.06, 18.23], [-8.52, 5.6, 18.23], [-11.66, 1.77, 20.22], [-11.66, 5.9, 20.22], [-9.4, 1.92, 20.36], [-9.4, 5.74, 20.36], [-8.46, 0.0, 21.14], [-12.49, 0.0, 21.32], [-12.51, 3.83, 21.46], [-8.77, 3.83, 21.48], [-11.91, 0.0, 23.48], [-9.37, 0.0, 23.5], [-9.35, 3.83, 23.64], [-11.59, 3.83, 23.82], [-12.53, 1.91, 24.6], [-12.53, 5.76, 24.6], [-8.52, 2.06, 24.74], [-8.52, 5.6, 24.74], [-11.66, 1.73, 26.71], [-11.65, 5.84, 26.71], [-9.37, 1.82, 26.88], [-9.33, 5.74, 26.91], [-8.51, 7.64, 27.81], [-12.55, 7.62, 27.73], [-12.44, 3.8, 28.03], [-8.8, 3.76, 27.95], [-12.04, 7.61, 29.86], [-9.62, 0.11, 30.78], [-9.23, 3.79, 30.21], [-11.49, 3.61, 30.37], [-0.02, 1.77, 31.46], [-12.44, 5.57, 30.75], [-8.29, 2.17, 31.31], [-8.33, 5.65, 30.98], [-1.86, 1.31, 53.32], [-1.86, 7.4, 52.25], [-3.95, 1.98, 51.18], [-3.94, 7.38, 49.69], [-1.84, 2.0, 48.57], [-1.84, 0.46, 47.44], [-3.93, 2.04, 46.11], [-3.93, 0.4, 45.12], [-1.84, 2.58, 44.14], [-1.84, 0.34, 42.81], [-3.93, 2.52, 41.82], [-3.93, 0.88, 40.84], [-1.84, 2.46, 39.5], [-1.9, 0.9, 38.4], [-1.99, 6.99, 37.35], [-3.04, 1.58, 35.5], [-11.84, 6.74, 34.21], [-0.41, 1.85, 33.47], [-3.95, 5.14, 53.32], [-3.95, 3.56, 52.25], [-6.04, 5.81, 51.18], [-6.03, 3.54, 49.69], [-3.94, 5.83, 48.57], [-3.93, 4.29, 47.44], [-6.02, 5.88, 46.11], [-6.02, 4.23, 45.12], [-3.93, 6.42, 44.14], [-3.93, 4.17, 42.81], [-6.02, 6.36, 41.82], [-6.02, 4.71, 40.84], [-3.93, 6.29, 39.5], [-3.87, 4.75, 38.39], [-3.79, 3.18, 37.34], [-5.21, 4.54, 35.43], [-1.06, 3.38, 34.54], [-4.73, 5.93, 32.28], [-6.04, 1.31, 53.32], [-6.04, 7.4, 52.25], [-8.13, 1.98, 51.18], [-8.12, 7.38, 49.69], [-6.03, 2.0, 48.57], [-6.02, 0.46, 47.44], [-8.12, 2.04, 46.11], [-8.12, 0.4, 45.12], [-6.02, 2.58, 44.14], [-6.02, 0.34, 42.81], [-8.12, 2.52, 41.82], [-8.12, 0.88, 40.84], [-6.02, 2.46, 39.5], [-5.9, 0.97, 38.33], [-5.84, 7.11, 37.21], [-7.39, 0.98, 35.28], [-3.57, 7.28, 34.32], [-5.43, 1.65, 32.8], [-8.13, 5.14, 53.32], [-8.14, 3.56, 52.25], [-10.22, 5.81, 51.18], [-10.22, 3.54, 49.69], [-8.12, 5.83, 48.57], [-8.12, 4.29, 47.44], [-10.21, 5.88, 46.11], [-10.21, 4.23, 45.12], [-8.12, 6.42, 44.14], [-8.12, 4.17, 42.81], [-10.21, 6.36, 41.82], [-10.21, 4.71, 40.84], [-8.12, 6.29, 39.5], [-7.94, 4.84, 38.26], [-7.73, 3.41, 37.03], [-9.85, 5.45, 35.73], [-5.32, 3.14, 34.19], [-7.55, 5.07, 33.93], [-10.23, 1.31, 53.32], [-10.23, 7.4, 52.25], [-12.32, 1.98, 51.18], [-12.31, 7.38, 49.69], [-10.21, 2.0, 48.57], [-10.21, 0.46, 47.44], [-12.3, 2.04, 46.11], [-12.3, 0.4, 45.12], [-10.21, 2.58, 44.14], [-10.21, 0.34, 42.81], [-12.3, 2.52, 41.82], [-12.3, 0.88, 40.84], [-10.21, 2.46, 39.5], [-9.96, 1.05, 38.18], [-9.65, 7.34, 36.89], [-12.48, 7.35, 35.84], [-7.49, 6.85, 34.63], [-10.96, 1.1, 32.19], [-12.32, 5.14, 53.32], [-12.32, 3.56, 52.25], [-1.85, 5.81, 51.18], [-1.84, 3.54, 49.69], [-12.31, 5.83, 48.57], [-12.3, 4.29, 47.44], [-1.84, 5.88, 46.11], [-1.84, 4.23, 45.12], [-12.3, 6.42, 44.14], [-12.3, 4.17, 42.81], [-1.84, 6.36, 41.82], [-1.84, 4.71, 40.84], [-12.3, 6.29, 39.5], [-12.24, 4.78, 38.33], [-12.26, 3.26, 37.16], [-1.67, 4.84, 35.56], [-9.84, 2.91, 34.6], [-11.24, 6.09, 32.39]], "relaxed_positions_A": [[-5.44, 1.77, 7.16], [-5.44, 5.9, 7.16], [-3.37, 1.89, 7.91], [-3.37, 5.77, 7.91], [-2.21, 7.66, 8.02], [-6.22, 7.66, 8.25], [-6.17, 3.83, 8.42], [-2.47, 3.83, 8.52], [-5.65, 0.0, 10.45], [-3.1, 7.66, 10.45], [-3.1, 3.83, 10.67], [-5.34, 3.83, 10.83], [-6.25, 1.89, 11.58], [-6.25, 5.79, 11.58], [-2.25, 2.06, 11.72], [-2.25, 5.6, 11.72], [-5.39, 1.77, 13.71], [-5.39, 5.9, 13.71], [-3.12, 1.92, 13.85], [-3.12, 5.74, 13.85], [-2.18, 0.0, 14.63], [-6.22, 0.0, 14.81], [-6.23, 3.83, 14.95], [-2.49, 3.83, 14.97], [-5.63, 0.0, 16.97], [-3.09, 0.0, 16.99], [-3.08, 3.83, 17.13], [-5.32, 3.83, 17.31], [-6.26, 1.91, 18.09], [-6.26, 5.76, 18.09], [-2.25, 2.06, 18.23], [-2.25, 5.6, 18.23], [-5.39, 1.77, 20.22], [-5.39, 5.9, 20.22], [-3.12, 1.92, 20.36], [-3.12, 5.74, 20.36], [-2.18, 0.0, 21.14], [-6.22, 0.0, 21.32], [-6.23, 3.83, 21.46], [-2.49, 3.83, 21.48], [-5.63, 0.0, 23.48], [-3.09, 0.0, 23.5], [-3.08, 3.83, 23.64], [-5.32, 3.83, 23.82], [-6.26, 1.91, 24.6], [-6.26, 5.76, 24.6], [-2.25, 2.06, 24.74], [-2.25, 5.6, 24.74], [-5.41, 1.72, 26.73], [-5.42, 5.87, 26.73], [-3.13, 1.83, 26.86], [-3.13, 5.69, 26.89], [-2.31, 7.6, 27.79], [-6.37, 7.63, 27.75], [-6.19, 3.78, 28.02], [-2.41, 3.75, 27.9], [-5.71, 7.66, 29.91], [-3.19, 7.28, 30.49], [-2.9, 3.63, 30.1], [-5.11, 3.87, 30.28], [-6.08, 1.96, 30.83], [-6.41, 6.14, 31.45], [-2.2, 1.82, 31.18], [-2.0, 5.24, 31.29], [-11.72, 1.77, 7.16], [-11.72, 5.9, 7.16], [-9.65, 1.89, 7.91], [-9.64, 5.77, 7.91], [-8.48, 7.66, 8.02], [-12.5, 7.66, 8.25], [-12.45, 3.83, 8.42], [-8.75, 3.83, 8.52], [-11.93, 0.0, 10.45], [-9.38, 7.66, 10.45], [-9.38, 3.83, 10.67], [-11.61, 3.83, 10.83], [-12.53, 1.89, 11.58], [-12.53, 5.79, 11.58], [-8.52, 2.06, 11.72], [-8.52, 5.6, 11.72], [-11.66, 1.77, 13.71], [-11.66, 5.9, 13.71], [-9.4, 1.92, 13.85], [-9.4, 5.74, 13.85], [-8.46, 0.0, 14.63], [-12.49, 0.0, 14.81], [-12.51, 3.83, 14.95], [-8.77, 3.83, 14.97], [-11.91, 0.0, 16.97], [-9.37, 0.0, 16.99], [-9.35, 3.83, 17.13], [-11.59, 3.83, 17.31], [-12.53, 1.91, 18.09], [-12.53, 5.76, 18.09], [-8.52, 2.06, 18.23], [-8.52, 5.6, 18.23], [-11.66, 1.77, 20.22], [-11.66, 5.9, 20.22], [-9.4, 1.92, 20.36], [-9.4, 5.74, 20.36], [-8.46, 0.0, 21.14], [-12.49, 0.0, 21.32], [-12.51, 3.83, 21.46], [-8.77, 3.83, 21.48], [-11.91, 0.0, 23.48], [-9.37, 0.0, 23.5], [-9.35, 3.83, 23.64], [-11.59, 3.83, 23.82], [-12.53, 1.91, 24.6], [-12.53, 5.76, 24.6], [-8.52, 2.06, 24.74], [-8.52, 5.6, 24.74], [-11.71, 1.75, 26.73], [-11.71, 5.88, 26.73], [-9.43, 1.96, 26.88], [-9.43, 5.78, 26.85], [-8.59, 7.7, 27.71], [-12.65, 7.64, 27.76], [-12.43, 3.82, 28.08], [-8.73, 3.88, 27.93], [-11.95, 7.59, 29.87], [-9.46, 0.48, 30.28], [-9.16, 4.0, 30.15], [-11.38, 3.72, 30.39], [0.02, 1.52, 31.46], [-12.4, 5.64, 30.83], [-8.23, 2.39, 31.31], [-8.6, 5.92, 31.13], [-1.46, 1.55, 52.89], [-1.46, 7.64, 51.82], [-3.55, 2.22, 50.75], [-3.54, 7.62, 49.26], [-1.45, 2.24, 48.14], [-1.44, 0.7, 47.01], [-3.54, 2.29, 45.68], [-3.54, 0.64, 44.69], [-1.44, 2.83, 43.71], [-1.44, 0.58, 42.38], [-3.54, 2.77, 41.39], [-3.54, 1.12, 40.41], [-1.44, 2.7, 39.07], [-1.5, 1.07, 38.07], [-1.51, 7.1, 37.11], [-2.97, 1.77, 35.34], [-11.84, 7.12, 34.42], [-0.24, 2.13, 33.28], [-3.55, 5.38, 52.89], [-3.56, 3.81, 51.82], [-5.64, 6.06, 50.75], [-5.64, 3.79, 49.26], [-3.54, 6.07, 48.14], [-3.54, 4.53, 47.01], [-5.63, 6.12, 45.68], [-5.63, 4.47, 44.69], [-3.54, 6.66, 43.71], [-3.54, 4.41, 42.38], [-5.63, 6.6, 41.39], [-5.63, 4.95, 40.41], [-3.54, 6.54, 39.07], [-3.54, 4.89, 38.09], [-3.53, 3.26, 37.12], [-5.35, 4.53, 35.43], [-0.88, 3.5, 34.66], [-4.7, 6.49, 32.01], [-5.65, 1.55, 52.89], [-5.65, 7.64, 51.82], [-7.74, 2.22, 50.75], [-7.73, 7.62, 49.26], [-5.63, 2.24, 48.14], [-5.63, 0.7, 47.01], [-7.72, 2.29, 45.68], [-7.72, 0.64, 44.69], [-5.63, 2.83, 43.71], [-5.63, 0.58, 42.38], [-7.72, 2.77, 41.39], [-7.72, 1.12, 40.41], [-5.63, 2.7, 39.07], [-5.59, 1.09, 38.05], [-5.59, 7.12, 37.07], [-6.88, 1.04, 35.03], [-2.9, 7.02, 34.26], [-5.25, 1.75, 32.72], [-7.74, 5.38, 52.89], [-7.74, 3.81, 51.82], [-9.83, 6.06, 50.75], [-9.82, 3.79, 49.26], [-7.73, 6.07, 48.14], [-7.72, 4.53, 47.01], [-9.81, 6.12, 45.68], [-9.81, 4.47, 44.69], [-7.72, 6.66, 43.71], [-7.72, 4.41, 42.38], [-9.81, 6.6, 41.39], [-9.82, 4.95, 40.41], [-7.72, 6.54, 39.07], [-7.69, 4.9, 38.07], [-7.68, 3.29, 37.07], [-8.91, 5.5, 34.92], [-5.26, 3.16, 34.17], [-6.71, 5.15, 32.89], [-9.83, 1.55, 52.89], [-9.83, 7.64, 51.82], [-11.92, 2.22, 50.75], [-11.91, 7.62, 49.26], [-9.82, 2.24, 48.14], [-9.82, 0.7, 47.01], [-11.91, 2.29, 45.68], [-11.91, 0.64, 44.69], [-9.82, 2.83, 43.71], [-9.81, 0.58, 42.38], [-11.91, 2.77, 41.39], [-11.91, 1.12, 40.41], [-9.81, 2.7, 39.07], [-9.84, 1.06, 38.12], [-9.84, 7.08, 37.16], [-11.93, 8.35, 35.85], [-7.86, 7.08, 34.96], [-10.84, 0.96, 32.04], [-11.93, 5.38, 52.89], [-11.93, 3.81, 51.82], [-1.46, 6.06, 50.75], [-1.45, 3.79, 49.26], [-11.91, 6.07, 48.14], [-11.91, 4.53, 47.01], [-1.44, 6.12, 45.68], [-1.44, 4.47, 44.69], [-11.91, 6.66, 43.71], [-11.91, 4.41, 42.38], [-1.44, 6.6, 41.39], [-1.44, 4.95, 40.41], [-11.91, 6.54, 39.07], [-11.89, 4.9, 38.12], [-11.86, 3.26, 37.14], [-1.37, 4.85, 35.9], [-9.76, 2.69, 34.62], [-11.83, 5.89, 32.81]], "largest_force_eV_per_A": 0.059}, "notes_on_the_results": {"warnings": ["The joined cell has next to no gap in r²SCAN, so the offsets depend on how the states there are filled.", "The joined cell has rearranged, moving an atom of F in KrF₂ by 2.4 Å, and another search could end elsewhere.", "The crystals have begun to react or mix, and the values include that. These atoms have lost at least half of their shortest bonds to their own crystal, and are bonded to the other: 3 F of KrF₂ (from Kr to Cu).", "KrF₂ relaxed to a volume 8% under that of the measured structure from which it started."]}, "run_times": ["structure search with the learned potential PET-MAD and D3 (236 atoms): 720 s on 16 vCPUs (AMD EPYC).", "r²SCAN+rVV10 potentials and edges of a bulk crystal in our DFT code, 2 runs (3 to 16 atoms): 4 to 12 s each on 16 vCPUs (AMD EPYC).", "HSE06 band edges of a bulk crystal in our DFT code, 2 runs (3 to 16 atoms): 5 to 14 s each on 16 vCPUs (AMD EPYC).", "r²SCAN+rVV10 relaxation of a slab in our DFT code, 3 runs (108 to 236 atoms): 164 to 3,038 s each on 16 vCPUs (Intel Xeon).", "r²SCAN+rVV10 single point of a slab in our DFT code (236 atoms): 226 s on 60 vCPUs (AMD EPYC).", "r²SCAN+rVV10 single point of a slab in our DFT code, 2 runs (108 to 128 atoms): 59 to 173 s each on 16 vCPUs (Intel Xeon)."]}